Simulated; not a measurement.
{"formula": "CaMg3O4", "space_group": "Pmmm", "property": "electronic permittivity and Born charges", "method": {"name": "HSE06 perturbation theory, with the ions held, on the structure from r²SCAN", "program": "dft", "known_error": "In our tests of HSE06 on 19 crystals without moments, the electronic permittivity was typically 2% from the measured one, and at worst 35% too low."}, "notes": ["The indices and the reflectance, at normal incidence, hold well below the gap and above the vibrations, and the polarisability is by Clausius and Mossotti's relation. A single permittivity is a mean over directions, and the single index and the reflectance follow from the mean electronic permittivity. The principal indices are listed lowest first, and the birefringence is their spread.", "Tensors have x along a and y in the plane of a and b, and a Born tensor is that of the atom at its site's listed position, with a row for each direction of the field. An element's sites are numbered in the structure's order.", "The structure's stability wasn't tested in HSE06.", "The remaining notes are on the crystal's structure and ground state.", "The gap in r²SCAN is typically 20 to 30% too narrow, by our tests."], "values": {"electronic_permittivity": 3.16, "refractive_index": 1.78, "principal_refractive_indices": [1.77, 1.777, 1.786], "birefringence": 0.016, "reflectance_below_the_gap": 0.078, "electronic_polarisability_Å3_per_formula_unit": 8.41, "electronic_permittivity_tensor": [[3.13, 0, 0], [0, 3.19, 0], [0, 0, 3.16]], "born_charges_e": [{"site": "Ca", "mean": 2.29, "tensor": [[2.25, 0, 0], [0, 2.36, 0], [0, 0, 2.25]]}, {"site": "Mg1", "mean": 2.03, "tensor": [[2.01, 0, 0], [0, 2.0, 0], [0, 0, 2.07]]}, {"site": "Mg2", "mean": 2.06, "tensor": [[2.04, 0, 0], [0, 2.09, 0], [0, 0, 2.06]]}, {"site": "O1", "mean": -2.17, "tensor": [[-2.06, 0, 0], [0, -2.43, 0], [0, 0, -2.01]]}, {"site": "O2", "mean": -2.06, "tensor": [[-2.03, 0, 0], [0, -2.05, 0], [0, 0, -2.1]]}, {"site": "O3", "mean": -2.11, "tensor": [[-2.13, 0, 0], [0, -2.03, 0], [0, 0, -2.17]]}]}, "structure": {"cell": {"a": 3.067, "b": 4.426, "c": 6.198}, "sites": [["Ca", "1a", 0, 0, 0], ["Mg", "1c", 0, 0, 0.5], ["Mg", "2t", 0.5, 0.5, 0.2617], ["O", "1e", 0, 0.5, 0], ["O", "1g", 0, 0.5, 0.5], ["O", "2s", 0.5, 0, 0.2734]], "relaxed_in": "r²SCAN", "starting_structure": "a calculated one from the Open Quantum Materials Database"}, "ground_state": {"method": "r²SCAN", "program": "dft", "energy_above_hull_meV_per_atom": 101, "magnetic_order": "none"}, "run_times": {"this_property": ["HSE06 single point (8 atoms, 36 k-points): 3 s on 16 vCPUs (AMD EPYC).", "HSE06 DFPT permittivity and Born charges with their ground state (8 atoms, 36 k-points, further k-points of its own for the field's response): 12 s on 16 vCPUs (AMD EPYC).", "Together these used 4.0 vCPU-minutes."]}}